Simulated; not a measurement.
{"material": "amorphous Sn₀.₈Zr₀.₂O₂ on monolayer MoSe₂", "family": "amorphous insulators on monolayer channels", "design": {"channel": "MoSe2", "host": "Sn", "guest": "Zr", "share": 0.2, "nitrogen": 0}, "what": "one periodic stack of amorphous Sn₀.₈Zr₀.₂O₂ and monolayer MoSe₂, with two interfaces", "formula": "Mo12Sn36Zr9H8O94Se24", "method": "A stack is periodic, with one perfect trigonal prismatic sheet of 12 formula units between the two faces of a film of the insulator. The film was melted and quenched alone by the learned potential PET-MAD, with every mass set to 25 u, and four hydrogens on each face, which extra anions balance (two H₂O in an oxide). Restraints kept it within 21 Å, the anions apart, and each hydrogen on an anion near its face. That potential, with D3's dispersion, laid the sheet on the film and set the stack's height. Then r²SCAN+rVV10 relaxed its atoms for up to about eight steps at Γ, and r²SCAN at one other k-point lined up the sheet and the film's middle by the potentials at their atoms. The insulator's edges are medians over 6 cells of the glass alone, which PET-MAD quenched and r²SCAN relaxed. They are from PBE0 with 1/ε∞ of exact exchange, in one snapshot of PET-MAD's zero-point and 300 K vibrations. The sheet is cut from the 2H crystal, as r²SCAN+rVV10 relaxes that. Its edges are the free sheet's in HSE06, each moved as spin–orbit coupling moves r²SCAN's. The code is our DFT code, but for the crystal, the spin–orbit shifts and the glass's ε∞, which are VASP's.", "check_against_measurements": {"summary": "This method failed its check, against 20 barriers for holes by photoemission on MoS₂ and WS₂ of one or more layers. A change of insulator was 1.31 eV off (root mean square), where 0.5 was allowed and predicting no change gives 1.28. The values were 1.0 eV off, and the worst, one each of TiO₂ and ZnO, 2.5 eV. Three changes of channel on silica were 0.95 eV off, against 0.57. Six conduction edges by internal photoemission were from 0.4 eV too low to 1.4 eV too high. These figures are from before hydrogen was tethered to the anions in the melt. The channel's gap, which the barrier for electrons subtracts, is unchecked, as are the density, the permittivity and the bonds.", "properties": {}}, "caveats": ["The barriers rest on the dipoles of the film's faces, which the potential and the assumed amount of hydrogen set, and the standard errors leave that out. The potential feels no long-range field, and nothing keeps a film unpolarised. So a stack's barriers are for the film's middle, between faces whose own can differ by 2 eV. An insulator that is grown on a sheet may meet it quite differently, and its screening of the sheet's gap isn't included.", "A stack has a gap if r²SCAN gives it over 0.3 eV at its one k-point. The others are averaged in, and the mean is unsound if they are the majority.", "By our own rule, a cell is partly crystallised if its cations' strongest Bragg peak is over half a perfect crystal's. Glassy ones have 0.15 to 0.4 of it, and some lie between.", "The hybrid's gaps of these glasses can miss those of real films by about 2 eV either way. Silica's is 9.9 eV against a measured 8.9 (Afanas'ev and Stesmans, 2000).", "The quick quench leaves defects in some films, such as molecules of water, or silicon with under four anions."], "this_stack": {"electron_barrier_ev": -0.659, "hole_barrier_ev": 2.348, "r2scan_gap_at_one_k_point_ev": 1.268}, "mean_of_all_stacks": {"electron_barrier_ev": -1.094, "hole_barrier_ev": 2.785, "percent_with_a_gap": 93.75}, "partly_crystallised": false, "strongest_bragg_peak_of_the_cations": 0.292, "closest_pair_across_without_hydrogen": {"atoms": "Se–O", "angstrom": 2.84}, "hydrogens_on_no_anion": 0, "quench_ps": 13.8, "structure_from_learned_potential": {"lattice_angstrom": [[11.46, 0.0, 0.0], [-5.73, 9.924, 0.0], [0.0, 0.0, 26.423]], "sites_fractional": [["Mo", 0.1676, 0.6694, 0.0584], ["Se", 0.8339, 0.3374, 0.9954], ["Se", 0.8339, 0.3357, 0.1209], ["Mo", 0.3352, 0.0032, 0.0578], ["Se", 0.0007, 0.6692, 0.996], ["Se", 0.0018, 0.669, 0.1219], ["Mo", 0.1673, 0.1695, 0.0585], ["Se", 0.8363, 0.8357, 0.9985], ["Se", 0.8347, 0.8372, 0.1219], ["Mo", 0.3336, 0.5027, 0.0585], ["Se", 0.0004, 0.1691, 0.9955], ["Se", 0.0009, 0.172, 0.1203], ["Mo", 0.5008, 0.8362, 0.0584], ["Se", 0.1682, 0.5037, 0.9952], ["Se", 0.1668, 0.5029, 0.121], ["Mo", 0.5011, 0.3368, 0.0586], ["Se", 0.1668, 0.0024, 0.9957], ["Se", 0.1694, 0.0033, 0.1201], ["Mo", 0.6669, 0.6687, 0.0597], ["Se", 0.3336, 0.3355, 0.9961], ["Se", 0.3335, 0.3357, 0.1214], ["Mo", 0.8342, 0.0038, 0.0591], ["Se", 0.5018, 0.6689, 0.9963], ["Se", 0.4991, 0.6695, 0.1213], ["Mo", 0.6678, 0.1698, 0.058], ["Se", 0.3346, 0.836, 0.9953], ["Se", 0.334, 0.8369, 0.1209], ["Mo", 0.8345, 0.5033, 0.0591], ["Se", 0.5019, 0.1711, 0.9953], ["Se", 0.5014, 0.1696, 0.1205], ["Mo", 0.0025, 0.8355, 0.0595], ["Se", 0.6685, 0.5041, 0.9967], ["Se", 0.6671, 0.5026, 0.1221], ["Mo", 0.0009, 0.3375, 0.0578], ["Se", 0.6685, 0.0028, 0.9957], ["Se", 0.6665, 0.0033, 0.1211], ["Sn", 0.9677, 0.0775, 0.3719], ["Sn", 0.0916, 0.071, 0.8201], ["Zr", 0.9378, 0.5366, 0.6701], ["O", 0.749, 0.5113, 0.4108], ["O", 0.9175, 0.772, 0.2383], ["O", 0.4615, 0.627, 0.5611], ["O", 0.2056, 0.5864, 0.4884], ["O", 0.174, 0.2874, 0.2864], ["O", 0.7096, 0.8146, 0.9003], ["Sn", 0.7709, 0.7956, 0.2759], ["Sn", 0.0936, 0.9135, 0.5095], ["O", 0.7825, 0.9895, 0.2396], ["O", 0.4102, 0.7345, 0.4115], ["O", 0.2201, 0.3236, 0.4904], ["Sn", 0.1387, 0.2207, 0.5678], ["Zr", 0.8066, 0.2202, 0.5705], ["O", 0.401, 0.4305, 0.7869], ["O", 0.0398, 0.881, 0.8096], ["O", 0.5992, 0.3403, 0.3166], ["O", 0.1592, 0.7861, 0.2574], ["O", 0.1777, 0.3911, 0.3822], ["O", 0.0361, 0.5963, 0.5952], ["O", 0.2262, 0.4213, 0.5928], ["O", 0.8711, 0.8661, 0.6884], ["Sn", 0.3597, 0.098, 0.7179], ["Sn", 0.137, 0.5075, 0.7767], ["O", 0.7515, 0.2464, 0.4974], ["O", 0.5236, 0.4484, 0.4879], ["Zr", 0.9899, 0.8245, 0.7371], ["O", 0.9965, 0.5123, 0.8183], ["Sn", 0.3133, 0.7796, 0.4629], ["O", 0.6267, 0.3344, 0.8098], ["O", 0.1557, 0.8136, 0.4591], ["O", 0.0062, 0.0585, 0.7501], ["Sn", 0.8082, 0.3909, 0.4438], ["O", 0.5162, 0.5256, 0.6355], ["O", 0.612, 0.7348, 0.8092], ["O", 0.4301, 0.2936, 0.7018], ["Sn", 0.5113, 0.4717, 0.5619], ["Sn", 0.3725, 0.587, 0.6375], ["O", 0.2519, 0.5607, 0.2942], ["O", 0.7852, 0.6487, 0.3155], ["O", 0.4521, 0.4877, 0.3199], ["Sn", 0.9911, 0.6999, 0.3002], ["O", 0.479, 0.0525, 0.7525], ["O", 0.1666, 0.9677, 0.7065], ["O", 0.5213, 0.7311, 0.6882], ["Sn", 0.9738, 0.0774, 0.6643], ["Sn", 0.6197, 0.4974, 0.356], ["O", 0.0811, 0.0347, 0.6141], ["O", 0.8993, 0.6224, 0.746], ["O", 0.693, 0.0007, 0.7786], ["O", 0.0074, 0.3604, 0.5255], ["O", 0.3079, 0.0681, 0.2232], ["Zr", 0.8527, 0.9854, 0.4807], ["O", 0.6694, 0.9926, 0.4443], ["O", 0.1013, 0.3136, 0.777], ["O", 0.9609, 0.1824, 0.5999], ["Sn", 0.3385, 0.9398, 0.2651], ["Sn", 0.5719, 0.0829, 0.4709], ["Sn", 0.8622, 0.5835, 0.5688], ["O", 0.0587, 0.056, 0.2104], ["O", 0.8584, 0.1414, 0.6932], ["O", 0.5056, 0.447, 0.8889], ["Sn", 0.2843, 0.3152, 0.3482], ["O", 0.9748, 0.4163, 0.4111], ["O", 0.218, 0.0695, 0.4587], ["O", 0.4171, 0.3154, 0.3978], ["O", 0.5466, 0.0917, 0.2629], ["O", 0.7057, 0.8418, 0.6056], ["O", 0.6313, 0.0326, 0.348], ["O", 0.0452, 0.4881, 0.7111], ["O", 0.0791, 0.8208, 0.358], ["Zr", 0.2249, 0.9675, 0.3957], ["O", 0.9319, 0.9649, 0.3063], ["O", 0.7089, 0.6137, 0.5473], ["Sn", 0.9877, 0.1362, 0.2597], ["O", 0.3089, 0.4975, 0.7064], ["O", 0.9998, 0.7903, 0.5694], ["O", 0.8223, 0.9167, 0.4029], ["O", 0.5982, 0.683, 0.2365], ["O", 0.285, 0.6802, 0.6087], ["Sn", 0.2575, 0.3104, 0.7327], ["Sn", 0.3614, 0.2644, 0.4732], ["O", 0.4394, 0.825, 0.2597], ["O", 0.3606, 0.035, 0.334], ["Zr", 0.607, 0.8203, 0.4042], ["O", 0.4632, 0.8839, 0.5146], ["O", 0.0315, 0.0553, 0.5211], ["O", 0.4771, 0.1792, 0.5018], ["O", 0.782, 0.5941, 0.6416], ["Sn", 0.4445, 0.6453, 0.2827], ["O", 0.7537, 0.0201, 0.5365], ["Zr", 0.0721, 0.4187, 0.3177], ["O", 0.6162, 0.8012, 0.3216], ["Sn", 0.6025, 0.1267, 0.8106], ["O", 0.827, 0.3898, 0.605], ["O", 0.1593, 0.1139, 0.3669], ["O", 0.3995, 0.9707, 0.4274], ["O", 0.5643, 0.3436, 0.6025], ["O", 0.1625, 0.2346, 0.6706], ["O", 0.255, 0.973, 0.5585], ["O", 0.6229, 0.6404, 0.403], ["O", 0.9347, 0.199, 0.3267], ["O", 0.6614, 0.7819, 0.4829], ["O", 0.9133, 0.0693, 0.8396], ["O", 0.9966, 0.3177, 0.2397], ["Sn", 0.5652, 0.1654, 0.3416], ["O", 0.6363, 0.2286, 0.4123], ["Sn", 0.6272, 0.9726, 0.2782], ["Sn", 0.8904, 0.1495, 0.7666], ["O", 0.852, 0.5411, 0.4948], ["O", 0.9683, 0.1647, 0.4389], ["Sn", 0.4474, 0.1446, 0.5784], ["O", 0.9764, 0.5218, 0.308], ["O", 0.6048, 0.1145, 0.5797], ["O", 0.9071, 0.8231, 0.4755], ["O", 0.2779, 0.1673, 0.7757], ["O", 0.3247, 0.6407, 0.7908], ["O", 0.6117, 0.0235, 0.8709], ["O", 0.051, 0.7448, 0.6721], ["Sn", 0.5904, 0.8273, 0.5473], ["Zr", 0.7328, 0.6393, 0.4677], ["O", 0.4484, 0.1343, 0.8545], ["O", 0.7474, 0.3885, 0.7067], ["Sn", 0.7066, 0.9304, 0.8454], ["Sn", 0.0931, 0.37, 0.4543], ["Sn", 0.6103, 0.4281, 0.6751], ["O", 0.3369, 0.2595, 0.557], ["O", 0.3589, 0.0466, 0.6442], ["Sn", 0.471, 0.62, 0.7547], ["Sn", 0.8171, 0.44, 0.7816], ["O", 0.2316, 0.1943, 0.8682], ["Sn", 0.1516, 0.5343, 0.5615], ["Sn", 0.1504, 0.9054, 0.626], ["O", 0.8032, 0.2565, 0.7925], ["Zr", 0.4219, 0.3031, 0.8385], ["O", 0.6303, 0.5892, 0.7219], ["Sn", 0.6916, 0.7244, 0.6615], ["H", 0.3922, 0.1522, 0.2237], ["H", 0.1514, 0.0811, 0.2191], ["H", 0.9175, 0.3147, 0.2256], ["H", 0.9885, 0.8586, 0.2253], ["H", 0.3838, 0.0506, 0.8699], ["H", 0.6161, 0.6761, 0.8347], ["H", 0.8014, 0.8447, 0.91], ["H", 0.4943, 0.5092, 0.9096]]}, "structure_after_r2scan": {"lattice_angstrom": [[11.46, 0.0, 0.0], [-5.73, 9.924, 0.0], [0.0, 0.0, 26.423]], "sites_fractional": [["Mo", 0.1765, 0.6917, 0.0612], ["Se", 0.843, 0.3593, 0.998], ["Se", 0.8426, 0.3575, 0.1239], ["Mo", 0.3441, 0.0254, 0.0598], ["Se", 0.0096, 0.6908, 0.9983], ["Se", 0.0103, 0.6912, 0.1245], ["Mo", 0.1755, 0.191, 0.0605], ["Se", 0.8445, 0.8584, 0.0005], ["Se", 0.8432, 0.8587, 0.1243], ["Mo", 0.3422, 0.5242, 0.0614], ["Se", 0.0086, 0.1915, 0.9978], ["Se", 0.0099, 0.1933, 0.1232], ["Mo", 0.5094, 0.8581, 0.061], ["Se", 0.1768, 0.5254, 0.9981], ["Se", 0.1759, 0.525, 0.1242], ["Mo", 0.5097, 0.3587, 0.0609], ["Se", 0.1756, 0.0241, 0.9973], ["Se", 0.1786, 0.0249, 0.1218], ["Mo", 0.6751, 0.691, 0.062], ["Se", 0.3421, 0.3579, 0.9981], ["Se", 0.3419, 0.3568, 0.1241], ["Mo", 0.8425, 0.0259, 0.0616], ["Se", 0.509, 0.6902, 0.9985], ["Se", 0.5078, 0.6913, 0.1242], ["Mo", 0.6763, 0.1914, 0.0606], ["Se", 0.3432, 0.8574, 0.9976], ["Se", 0.3433, 0.8599, 0.1239], ["Mo", 0.8429, 0.5253, 0.0616], ["Se", 0.5109, 0.1933, 0.9972], ["Se", 0.5097, 0.1915, 0.1231], ["Mo", 0.0109, 0.8575, 0.0614], ["Se", 0.677, 0.5263, 0.9987], ["Se", 0.6756, 0.5245, 0.1247], ["Mo", 0.0097, 0.3591, 0.0607], ["Se", 0.6764, 0.0243, 0.9979], ["Se", 0.675, 0.0251, 0.124], ["Sn", 0.9638, 0.0723, 0.3714], ["Sn", 0.0891, 0.064, 0.8197], ["Zr", 0.9358, 0.5305, 0.6688], ["O", 0.7456, 0.5052, 0.4101], ["O", 0.9164, 0.7704, 0.2382], ["O", 0.4594, 0.6205, 0.5598], ["O", 0.2053, 0.5824, 0.488], ["O", 0.1726, 0.2827, 0.2867], ["O", 0.7043, 0.804, 0.8988], ["Sn", 0.7693, 0.794, 0.2746], ["Sn", 0.0911, 0.9069, 0.5089], ["O", 0.7793, 0.9834, 0.2398], ["O", 0.4077, 0.731, 0.4106], ["O", 0.2176, 0.3171, 0.4902], ["Sn", 0.1369, 0.2141, 0.5679], ["Zr", 0.8035, 0.214, 0.57], ["O", 0.3985, 0.424, 0.7857], ["O", 0.0401, 0.8753, 0.8087], ["O", 0.5997, 0.3383, 0.3156], ["O", 0.1579, 0.7833, 0.2581], ["O", 0.1768, 0.3877, 0.3827], ["O", 0.0354, 0.5914, 0.5942], ["O", 0.223, 0.415, 0.5926], ["O", 0.8693, 0.8595, 0.6869], ["Sn", 0.3576, 0.0911, 0.7177], ["Sn", 0.1335, 0.4979, 0.7744], ["O", 0.7482, 0.2402, 0.4967], ["O", 0.5198, 0.4417, 0.4872], ["Zr", 0.9873, 0.8188, 0.7368], ["O", 0.9927, 0.5025, 0.8152], ["Sn", 0.3109, 0.7754, 0.4621], ["O", 0.6256, 0.3268, 0.8089], ["O", 0.1532, 0.8082, 0.4585], ["O", 0.0022, 0.0475, 0.7493], ["Sn", 0.8045, 0.3844, 0.443], ["O", 0.5127, 0.5182, 0.6345], ["O", 0.6024, 0.7251, 0.8098], ["O", 0.4288, 0.2864, 0.7008], ["Sn", 0.5091, 0.4652, 0.5612], ["Sn", 0.3713, 0.5817, 0.6365], ["O", 0.2508, 0.5574, 0.2952], ["O", 0.7836, 0.6471, 0.3151], ["O", 0.4498, 0.4848, 0.3206], ["Sn", 0.9892, 0.6982, 0.2997], ["O", 0.4783, 0.0476, 0.7522], ["O", 0.1655, 0.9594, 0.7061], ["O", 0.5194, 0.7251, 0.6873], ["Sn", 0.9719, 0.0703, 0.6638], ["Sn", 0.6193, 0.4951, 0.3545], ["O", 0.08, 0.0277, 0.6137], ["O", 0.897, 0.6157, 0.7449], ["O", 0.6914, 0.9876, 0.7778], ["O", 0.0058, 0.3555, 0.525], ["O", 0.3028, 0.0666, 0.2245], ["Zr", 0.851, 0.9801, 0.4804], ["O", 0.6667, 0.9871, 0.4432], ["O", 0.0978, 0.3048, 0.7748], ["O", 0.9587, 0.1759, 0.5994], ["Sn", 0.3365, 0.9378, 0.2634], ["Sn", 0.5691, 0.0771, 0.4695], ["Sn", 0.8601, 0.5769, 0.568], ["O", 0.0545, 0.0521, 0.2107], ["O", 0.8564, 0.1339, 0.6926], ["O", 0.5068, 0.4444, 0.886], ["Sn", 0.282, 0.3113, 0.3483], ["O", 0.9718, 0.4101, 0.4112], ["O", 0.2166, 0.0633, 0.4588], ["O", 0.4135, 0.3066, 0.3972], ["O", 0.5439, 0.0888, 0.2615], ["O", 0.7004, 0.8335, 0.6051], ["O", 0.6344, 0.0352, 0.3461], ["O", 0.043, 0.48, 0.7087], ["O", 0.0753, 0.8169, 0.3583], ["Zr", 0.2225, 0.9649, 0.3943], ["O", 0.9297, 0.9616, 0.3063], ["O", 0.7061, 0.6062, 0.5465], ["Sn", 0.9859, 0.1342, 0.2593], ["O", 0.3077, 0.4899, 0.7047], ["O", 0.9968, 0.7837, 0.5686], ["O", 0.8196, 0.9108, 0.4028], ["O", 0.5952, 0.6768, 0.2367], ["O", 0.2842, 0.6753, 0.6081], ["Sn", 0.2567, 0.3037, 0.7316], ["Sn", 0.3584, 0.258, 0.4727], ["O", 0.4364, 0.8213, 0.2604], ["O", 0.3589, 0.0311, 0.3335], ["Zr", 0.6044, 0.8128, 0.4038], ["O", 0.46, 0.8783, 0.5141], ["O", 0.0295, 0.0497, 0.5208], ["O", 0.4749, 0.1728, 0.5014], ["O", 0.779, 0.5881, 0.6405], ["Sn", 0.4427, 0.642, 0.2825], ["O", 0.7506, 0.013, 0.5359], ["Zr", 0.0696, 0.4164, 0.318], ["O", 0.6128, 0.797, 0.3217], ["Sn", 0.5998, 0.1233, 0.8107], ["O", 0.8248, 0.3846, 0.6037], ["O", 0.1559, 0.1096, 0.3677], ["O", 0.3966, 0.9659, 0.4265], ["O", 0.5625, 0.3376, 0.6013], ["O", 0.1605, 0.2267, 0.6698], ["O", 0.2532, 0.9653, 0.558], ["O", 0.6207, 0.6344, 0.4031], ["O", 0.934, 0.1959, 0.3269], ["O", 0.6587, 0.776, 0.4824], ["O", 0.9114, 0.0622, 0.8389], ["O", 0.993, 0.3153, 0.2418], ["Sn", 0.5627, 0.1625, 0.3401], ["O", 0.6335, 0.2233, 0.4113], ["Sn", 0.6242, 0.9697, 0.2771], ["Sn", 0.8858, 0.138, 0.7661], ["O", 0.849, 0.5349, 0.4939], ["O", 0.9659, 0.1595, 0.4389], ["Sn", 0.4449, 0.1382, 0.578], ["O", 0.9762, 0.5213, 0.3091], ["O", 0.6029, 0.1091, 0.5802], ["O", 0.9046, 0.8178, 0.4746], ["O", 0.2753, 0.1605, 0.7748], ["O", 0.3195, 0.6333, 0.7879], ["O", 0.6127, 0.0214, 0.8697], ["O", 0.0471, 0.7382, 0.6709], ["Sn", 0.5871, 0.8211, 0.5465], ["Zr", 0.7313, 0.6334, 0.467], ["O", 0.4454, 0.1284, 0.8542], ["O", 0.7448, 0.3818, 0.7052], ["Sn", 0.7037, 0.923, 0.8457], ["Sn", 0.0912, 0.3645, 0.4542], ["Sn", 0.6081, 0.4221, 0.6739], ["O", 0.3343, 0.2526, 0.5569], ["O", 0.3575, 0.0407, 0.6439], ["Sn", 0.4684, 0.6132, 0.7537], ["Sn", 0.8141, 0.4319, 0.7795], ["O", 0.2292, 0.1897, 0.8669], ["Sn", 0.1502, 0.5288, 0.5608], ["Sn", 0.1485, 0.8983, 0.6253], ["O", 0.7989, 0.2472, 0.7893], ["Zr", 0.4187, 0.298, 0.8384], ["O", 0.628, 0.5821, 0.7212], ["Sn", 0.6896, 0.7175, 0.6609], ["H", 0.3878, 0.1494, 0.2204], ["H", 0.148, 0.0777, 0.2189], ["H", 0.9318, 0.3255, 0.2195], ["H", 0.9865, 0.8567, 0.2244], ["H", 0.3867, 0.0488, 0.8734], ["H", 0.6026, 0.6644, 0.8354], ["H", 0.7893, 0.8443, 0.9168], ["H", 0.5317, 0.5173, 0.9092]]}, "definitions": "The barrier for holes is the channel's valence edge less the insulator's, and that for electrons is the insulator's conduction edge less the channel's. By our own rule, the glass's valence edge passes over one filled level for every 20 anions, which in oxides usually puts it 0.2 to 0.7 eV under the highest, and with nitrogen can put it further. Its conduction edge passes over up to as many empty levels that are spread over fewer than ten atoms.", "run_times": ["r²SCAN and HSE06 on the channel in our DFT code, 2 runs (3 to 12 atoms): 10 to 58 s each on 16 vCPUs (AMD EPYC).", "melt, quench and vibrations of the glass with PET-MAD, 6 runs (105 atoms): 1,659 to 2,196 s each on 4 vCPUs (AMD EPYC).", "r²SCAN relaxation of the glass in our DFT code, 6 runs (105 atoms): 96 to 334 s each on 16 vCPUs (AMD EPYC, Intel Xeon).", "levels of the glass in our DFT code, once with HSE06 and twice with dielectric-dependent PBE0, 6 runs (105 atoms): 301 to 720 s each on 16 vCPUs (AMD EPYC, Intel Xeon).", "melt and quench of the film with PET-MAD, 16 runs (147 atoms): 1,055 to 3,185 s each on 4 vCPUs (AMD EPYC, Intel Xeon).", "relaxation of the sheet on the film with PET-MAD and D3, 16 runs (183 atoms): 414 to 853 s each on 4 vCPUs (AMD EPYC).", "r²SCAN+rVV10 relaxation of the stack in our DFT code, 16 runs (183 atoms): 95 to 271 s each on 16 vCPUs (AMD EPYC, Intel Xeon)."]}